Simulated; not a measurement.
{"series": "surface segregation, as the strain changes (dopant: Zn; its sublattice: cation sites; crystal: GaAs; face: (110); cover: none)", "what_changes": "the strain", "about": "These values are gathered from the members' own records, and the series may have further members that aren't given here. A pair of members is compared in the methods that have both. The methods disagree on it if two put it in opposite orders, each by more than any stated margin, and it's otherwise too close to tell if one is within that margin. Signs are counted likewise. A percentage is null where the mean size is within the margin. Agreement between methods doesn't show that they're right.", "quantities": [{"quantity": "the segregation energy from a deep layer to the lowest site in the outermost layer of the atoms that it replaces, with any cover left in place, in eV", "methods_and_checks": ["Plane-wave PAW DFT on slabs in the DFT code, with no zero-point terms. The structures were relaxed with r²SCAN+rVV10, and any other method is a single point on those. This sort of step missed our check against measurements. Against 6 measured segregation enthalpies on Si(001) and Ge(001), r²SCAN+rVV10 was off by 0.29 eV on average (53% of their mean size), and too low in 4. On the same structures the error was 0.30 eV (53%) in HSE06-D3(BJ), 0.26 eV (47%) in rev-vdW-DF2, 0.28 eV (51%) in RPBE. Of 9 differences over 0.3 eV between those cases, r²SCAN+rVV10 had the right sign in 8, and was off by 0.39 eV (72%) on average. The references are all one laboratory's, from growth that may not have reached equilibrium, and no compound was checked. RPBE has no dispersion term, so can put a state that dispersion binds, as it does a large adsorbed molecule, far too high. The methods' agreement is therefore also counted without it. "], "members": [{"member": "strained by −3.0% in its plane", "note": "The program warned of one of its states in HSE06-D3(BJ).", "r²SCAN+rVV10": 0.0, "HSE06-D3(BJ)": -0.03, "rev-vdW-DF2": 0.02, "RPBE": -0.02}, {"member": "none", "note": "The program warned of one of its states in HSE06-D3(BJ).", "r²SCAN+rVV10": -0.11, "HSE06-D3(BJ)": -0.3, "rev-vdW-DF2": 0.06, "RPBE": 0.04}, {"member": "strained by +3.0% in its plane", "note": "The program warned of one of its states in HSE06-D3(BJ).", "r²SCAN+rVV10": -0.23, "HSE06-D3(BJ)": -0.41, "rev-vdW-DF2": -0.07, "RPBE": -0.13}], "agreement": {"margin": 0.03, "all methods but RPBE": {"on_each_member's_sign": {"agree": 1, "disagree": 1, "too_close_to_tell": 1}, "on_each_pair's_order": {"agree": 2, "disagree": 1}}, "all methods": {"on_each_member's_sign": {"agree": 1, "disagree": 1, "too_close_to_tell": 1}, "on_each_pair's_order": {"agree": 2, "disagree": 1}}, "HSE06-D3(BJ) against r²SCAN+rVV10": {"on_each_member's_sign": {"agree": 2, "disagree": 0, "too_close_to_tell": 1}, "on_each_pair's_order": {"agree": 3, "disagree": 0}, "mean_difference": -0.133, "mean_absolute_difference_as_percent_of_the_mean_size": 117.6, "mean_absolute_difference_in_changes_between_members_as_percent_of_their_mean_size": 69.6}, "rev-vdW-DF2 against r²SCAN+rVV10": {"on_each_member's_sign": {"agree": 1, "disagree": 1, "too_close_to_tell": 1}, "on_each_pair's_order": {"agree": 2, "disagree": 1}, "mean_difference": 0.117, "mean_absolute_difference_as_percent_of_the_mean_size": 102.9, "mean_absolute_difference_in_changes_between_members_as_percent_of_their_mean_size": 65.2}, "RPBE against r²SCAN+rVV10": {"on_each_member's_sign": {"agree": 1, "disagree": 1, "too_close_to_tell": 1}, "on_each_pair's_order": {"agree": 2, "disagree": 1}, "mean_difference": 0.0767, "mean_absolute_difference_as_percent_of_the_mean_size": 79.4, "mean_absolute_difference_in_changes_between_members_as_percent_of_their_mean_size": 73.9}}}, {"quantity": "the segregation energy from a deep layer to the lowest site in the second outermost layer of the atoms that it replaces, with any cover left in place, in eV", "methods_and_checks": ["Plane-wave PAW DFT on slabs in the DFT code, with no zero-point terms. The structures were relaxed with r²SCAN+rVV10, and any other method is a single point on those. This sort of step missed our check against measurements. Against 6 measured segregation enthalpies on Si(001) and Ge(001), r²SCAN+rVV10 was off by 0.29 eV on average (53% of their mean size), and too low in 4. On the same structures the error was 0.30 eV (53%) in HSE06-D3(BJ), 0.26 eV (47%) in rev-vdW-DF2, 0.28 eV (51%) in RPBE. Of 9 differences over 0.3 eV between those cases, r²SCAN+rVV10 had the right sign in 8, and was off by 0.39 eV (72%) on average. The references are all one laboratory's, from growth that may not have reached equilibrium, and no compound was checked. RPBE has no dispersion term, so can put a state that dispersion binds, as it does a large adsorbed molecule, far too high. The methods' agreement is therefore also counted without it. "], "members": [{"member": "strained by −3.0% in its plane", "note": "The program warned of one of its states in HSE06-D3(BJ).", "r²SCAN+rVV10": 0.0, "HSE06-D3(BJ)": -0.01, "rev-vdW-DF2": -0.02, "RPBE": -0.05}, {"member": "none", "note": "The program warned of one of its states in HSE06-D3(BJ).", "r²SCAN+rVV10": 0.01, "HSE06-D3(BJ)": 0.01, "rev-vdW-DF2": 0.03, "RPBE": 0.01}, {"member": "strained by +3.0% in its plane", "note": "The program warned of one of its states in HSE06-D3(BJ).", "r²SCAN+rVV10": 0.0, "HSE06-D3(BJ)": -0.02, "rev-vdW-DF2": 0.02, "RPBE": 0.01}], "agreement": {"margin": 0.03, "all methods but RPBE": {"on_each_member's_sign": {"agree": 0, "disagree": 0, "too_close_to_tell": 3}, "on_each_pair's_order": {"agree": 0, "disagree": 0, "too_close_to_tell": 3}}, "all methods": {"on_each_member's_sign": {"agree": 0, "disagree": 0, "too_close_to_tell": 3}, "on_each_pair's_order": {"agree": 0, "disagree": 0, "too_close_to_tell": 3}}, "HSE06-D3(BJ) against r²SCAN+rVV10": {"on_each_member's_sign": {"agree": 0, "disagree": 0, "too_close_to_tell": 3}, "on_each_pair's_order": {"agree": 0, "disagree": 0, "too_close_to_tell": 3}, "mean_difference": -0.01, "mean_absolute_difference_as_percent_of_the_mean_size": null, "mean_absolute_difference_in_changes_between_members_as_percent_of_their_mean_size": null}, "rev-vdW-DF2 against r²SCAN+rVV10": {"on_each_member's_sign": {"agree": 0, "disagree": 0, "too_close_to_tell": 3}, "on_each_pair's_order": {"agree": 0, "disagree": 0, "too_close_to_tell": 3}, "mean_difference": 0.00667, "mean_absolute_difference_as_percent_of_the_mean_size": null, "mean_absolute_difference_in_changes_between_members_as_percent_of_their_mean_size": null}, "RPBE against r²SCAN+rVV10": {"on_each_member's_sign": {"agree": 0, "disagree": 0, "too_close_to_tell": 3}, "on_each_pair's_order": {"agree": 0, "disagree": 0, "too_close_to_tell": 3}, "mean_difference": -0.0133, "mean_absolute_difference_as_percent_of_the_mean_size": null, "mean_absolute_difference_in_changes_between_members_as_percent_of_their_mean_size": null}}}]}